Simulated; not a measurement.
{"formula": "BaSrSiSe4", "space_group": "P2_1/m", "property": "Bader charges", "method": {"name": "r²SCAN+rVV10, with Bader's analysis of the density", "program": "our DFT code", "known_error": "In our tests on over 100 crystals, our DFT code's and VASP's mean charges of an element differed by 0.01 e in the median, and by about 0.3 e at most, in perchlorates, where our DFT code's match a calculation with all the electrons."}, "notes": ["A Bader charge is not an oxidation state: in a salt it's usually smaller, and in an alloy it also counts how the atoms share the space.", "Our own script averages the atoms' charges, and gives any maximum of the density on a bond between two like atoms of a non-metal or metalloid to those atoms.", "The remaining notes are on the crystal's structure and ground state.", "The gap in r²SCAN+rVV10 is typically 20 to 30% too narrow, by our tests."], "structure": {"cell": {"a": 6.883, "b": 6.969, "c": 8.866, "beta": 108.6}, "sites": [["Ba", "2e", 0.2097, 0.25, 0.0447], ["Sr", "2e", 0.2775, 0.25, 0.5715], ["Si", "2e", 0.789, 0.25, 0.2159], ["Se", "2e", 0.5838, 0.25, 0.3724], ["Se", "2e", 0.6375, 0.25, 0.9456], ["Se", "4f", -0.0025, 0.0045, 0.7187]], "relaxed_in": "r²SCAN+rVV10", "starting_structure": "a calculated one, made by putting other elements into a structure from the Materials Project or the Crystallography Open Database and relaxing it with the learned potential PET-OMat"}, "values": {"mean_charges_e": {"Ba": 1.45, "Sr": 1.56, "Si": 2.24, "Se": -1.32}, "mean_basin_volumes_Å3": {"Ba": 26.4, "Sr": 20.8, "Si": 8.0, "Se": 36.6}}, "ground_state": {"method": "r²SCAN+rVV10", "program": "our DFT code", "energy_above_hull_meV_per_atom": 29, "magnetic_order": "none"}, "notes_on_the_results": {"notes": ["The remaining notes are on the crystal's structure and ground state.", "The crystal lies 29 meV per atom above another structure of this formula, one from Alexandria in space group P2_1/m too but with its atoms arranged differently."]}, "run_times": {"this_property": ["Our DFT code, r²SCAN+rVV10 single point with Bader charges (14 atoms, 96 k-points): 17 s on 16 vCPUs (AMD EPYC)."]}}